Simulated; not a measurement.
{"formula": "Co2Ni5Pd", "space_group": "Pbam", "property": "orbital make-up of the electronic states", "method": {"name": "r²SCAN, with Löwdin's projections of the states", "program": "our DFT code", "known_error": "In our tests on 61 crystals, our DFT code and VASP agreed within 0.05 eV on a centre and 1 point on a share nine times in ten, but another choice of orbitals often changes a share by 10 to 60% of itself, and typically moves a centre by 0.1 eV, or by 0.3 for an early metal's d and 0.7 for a metal's p."}, "notes": ["Our DFT code projects the states on free atoms' orbitals, made orthogonal by Löwdin's method, and our own script averages over energy, so counts and shares are approximate.", "A shell's centre is the mean energy of the middle 80% of its filled states, over all its element's atoms, and its marks are the means around their 10% and 90% points. Its count includes its share of the bonds, so a formally empty shell has one too.", "Energies are from the Fermi level, and states are counted down to −12 eV. A shell may have gaps between its marks, so its centre is a mean and needn't be a level. Weight in a distant band can pull a mark far out, and the centre too.", "Densities of states are of both spins, and are converged to about 5%, except beside narrow peaks and in dips. Those at the Fermi level are averaged over about 0.1 eV, so beside a steep edge they take in its tail.", "The rest of the states lies in shells that aren't named, such as most elements' outer s, or in no orbital, as between the atoms. Most metals' empty p shells aren't projected on, so their neighbours' counts and shares take in part of that weight.", "The remaining notes are on the crystal's structure and ground state.", "r²SCAN puts the magnetic metals Cr, Fe and Co too low in energy beside many of their compounds, so one that has been made can seem unstable, most of all where that element is among its competing phases.", "r²SCAN can give a metal moments that are too large, or that the real one lacks, and can choose the wrong order."], "values": {"filled_shells": {"Co 3d": {"electrons_per_atom": 7.7, "centre_eV": -3.14, "lower_mark_eV": -5.1, "upper_mark_eV": -0.9}, "Ni 3d": {"electrons_per_atom": 8.8, "centre_eV": -2.33, "lower_mark_eV": -4.4, "upper_mark_eV": -0.9}, "Pd 4d": {"electrons_per_atom": 9.3, "centre_eV": -3.9, "lower_mark_eV": -5.6, "upper_mark_eV": -1.3}}, "states_at_the_fermi_level_per_eV_per_atom": 1.27, "mean_states_per_eV_per_atom_in_ranges_from_the_fermi_level": {"−1.5 to 0 eV": 1.44, "−0.3 to 0 eV": 1.07, "0 to 0.3 eV": 1.26, "0 to 1.5 eV": 0.83}, "shares_at_the_fermi_level_percent": {"Ni 3d": 58, "Co 3d": 30, "Pd 4d": 4, "the rest": 8}, "states_at_the_fermi_level_per_eV_per_atom_of_its_element": {"Co 3d": 1.55, "Ni 3d": 1.17, "Pd 4d": 0.46}}, "structure": {"cell": {"a": 5.053, "b": 10.08, "c": 3.546}, "sites": [["Co", "4g", 0.2409, 0.1294, 0], ["Ni", "2b", 0, 0, 0.5], ["Ni", "4g", 0.2435, 0.8707, 0], ["Ni", "4h", -0.0011, 0.2458, 0.5], ["Pd", "2d", 0, 0.5, 0.5]], "relaxed_in": "r²SCAN", "starting_structure": "a calculated one from the Alexandria database"}, "ground_state": {"method": "r²SCAN", "program": "our DFT code", "energy_above_hull_meV_per_atom": 57, "magnetic_order": "ferromagnetic"}, "notes_on_the_results": {"notes": ["Within 1.5 eV of the Fermi level the density of states, per eV and atom and averaged over about 0.1 eV, is highest (2.84) at −1.40 eV. Within 1.5 eV of the Fermi level it is lowest (0.33) at the upper end of that range."]}, "run_times": {"this_property": ["Our DFT code, r²SCAN single point with density of states (16 atoms, 280 k-points, 1,729-point k-mesh for the density of states, spin-polarised): 15 min on 16 vCPUs (Intel Xeon)."]}}